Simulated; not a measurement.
{"material": "amorphous Al₀.₇Hf₀.₃O₁.₂N₀.₃ on monolayer MoS₂", "family": "amorphous insulators on monolayer channels", "design": {"channel": "MoS2", "host": "Al", "guest": "Hf", "share": 0.3, "nitrogen": 0.2}, "what": "one cell of amorphous Al₀.₇Hf₀.₃O₁.₂N₀.₃", "formula": "Al32Hf14N14O55", "method": "Quenched from the melt with the learned potential PET-MAD, which also gave the vibrations, and relaxed with its cell in r²SCAN (our DFT code). The gap with vibrations is from one snapshot, so its difference from the gap at rest is noisy. A gap is at Γ. It passes over one filled level for every 20 anions, and up to as many empty ones that are spread over fewer than ten atoms. Our DFT code is version 0.2.0, and VASP is version 6.6.1, in our patched build r10. PET-MAD gives forces in two ways, as the gradient of its energy and by a quicker direct prediction, which needn't agree with it. This cell was quenched with the gradient, and the glasses in the method's own check against measurements with the direct forces. The optical permittivity is from r²SCAN in VASP.", "check_against_measurements": {"summary": "This method failed its check, against 20 barriers for holes by photoemission on MoS₂ and WS₂ of one or more layers. A change of insulator was 1.31 eV off (root mean square), where 0.5 was allowed and predicting no change gives 1.28. The values were 1.0 eV off, and the worst, one each of TiO₂ and ZnO, 2.5 eV. Three changes of channel on silica were 0.95 eV off, against 0.57. Six conduction edges by internal photoemission were from 0.4 eV too low to 1.4 eV too high. These figures are from before hydrogen was tethered to the anions in the melt. The channel's gap, which the barrier for electrons subtracts, is unchecked, as are the density, the permittivity and the bonds.", "properties": {}}, "caveats": ["By our own rule, a cell is partly crystallised if its cations' strongest Bragg peak is over half a perfect crystal's. Glassy ones have 0.15 to 0.4 of it, and some lie between.", "The hybrid's gaps of these glasses can miss those of real films by about 2 eV either way. Silica's is 9.9 eV against a measured 8.9 (Afanas'ev and Stesmans, 2000)."], "quench_ps": 13.8, "partly_crystallised": false, "density_g_cm3": 5.531, "optical_permittivity_zz": 3.612, "gap_ev": {"r2scan": 3.982, "hse06": 4.849, "dielectric_dependent_pbe0": 5.825, "dielectric_dependent_pbe0_with_vibrations": 5.572}, "cations": {"Al": {"anions_around": 4.375, "median_bond_angstrom": 1.833}, "Hf": {"anions_around": 6.071, "median_bond_angstrom": 2.134}}, "largest_force_left_ev_angstrom": 0.019, "structure_from_learned_potential": {"lattice_angstrom": [[11.038, 0.0, 0.0], [0.0, 11.038, 0.0], [0.0, 0.0, 11.038]], "sites_fractional": [["O", 0.4411, 0.5088, 0.1478], ["O", 0.9277, 0.6612, 0.1342], ["O", 0.3136, 0.8036, 0.7256], ["O", 0.0631, 0.6152, 0.3847], ["Al", 0.142, 0.6767, 0.5228], ["O", 0.5649, 0.9853, 0.0914], ["O", 0.0774, 0.2424, 0.1623], ["Al", 0.6108, 0.2049, 0.343], ["Hf", 0.7196, 0.1135, 0.0899], ["Al", 0.2614, 0.9174, 0.618], ["N", 0.0216, 0.1388, 0.913], ["Al", 0.2795, 0.492, 0.1596], ["Al", 0.0937, 0.9756, 0.2944], ["O", 0.8011, 0.2759, 0.8068], ["Al", 0.5419, 0.0124, 0.5575], ["O", 0.1972, 0.5259, 0.5872], ["Al", 0.9668, 0.4824, 0.3793], ["Hf", 0.7959, 0.3982, 0.9353], ["Al", 0.0724, 0.2995, 0.8829], ["Al", 0.7585, 0.6662, 0.8323], ["O", 0.6574, 0.5281, 0.8432], ["N", 0.0396, 0.8983, 0.7953], ["O", 0.2227, 0.2876, 0.8244], ["O", 0.8467, 0.5106, 0.4806], ["Al", 0.9687, 0.8833, 0.6239], ["Al", 0.0903, 0.5253, 0.7114], ["O", 0.6082, 0.1174, 0.671], ["N", 0.688, 0.0722, 0.2746], ["O", 0.5559, 0.862, 0.6472], ["N", 0.8751, 0.004, 0.0773], ["O", 0.7864, 0.2797, 0.0955], ["Al", 0.3342, 0.1158, 0.43], ["O", 0.0068, 0.6357, 0.6257], ["Hf", 0.1, 0.7069, 0.2207], ["Hf", 0.8453, 0.8193, 0.1332], ["O", 0.4175, 0.4702, 0.4236], ["Hf", 0.5395, 0.5639, 0.9955], ["Al", 0.0221, 0.1037, 0.0779], ["N", 0.2481, 0.2357, 0.5307], ["O", 0.4946, 0.6989, 0.3618], ["O", 0.8743, 0.5705, 0.8787], ["N", 0.5042, 0.1649, 0.4656], ["O", 0.1148, 0.5157, 0.1413], ["O", 0.3335, 0.1399, 0.2586], ["Al", 0.2394, 0.2487, 0.1844], ["Hf", 0.592, 0.8626, 0.9599], ["O", 0.6446, 0.5305, 0.2864], ["O", 0.4206, 0.4729, 0.9031], ["N", 0.7122, 0.8214, 0.2601], ["N", 0.7719, 0.7996, 0.9433], ["Hf", 0.3908, 0.3003, 0.9189], ["Hf", 0.2378, 0.3985, 0.4596], ["Al", 0.5018, 0.4481, 0.2839], ["Hf", 0.1783, 0.7875, 0.8689], ["O", 0.2975, 0.7049, 0.4694], ["Hf", 0.0227, 0.5844, 0.9808], ["O", 0.8616, 0.7959, 0.5141], ["O", 0.9704, 0.8578, 0.2747], ["O", 0.171, 0.0551, 0.4151], ["O", 0.3102, 0.8855, 0.9675], ["Al", 0.3472, 0.0106, 0.872], ["Al", 0.4648, 0.7541, 0.7193], ["O", 0.3769, 0.9785, 0.5229], ["Al", 0.5413, 0.255, 0.6088], ["O", 0.3413, 0.119, 0.9916], ["O", 0.4297, 0.8994, 0.2619], ["N", 0.7295, 0.6687, 0.6673], ["O", 0.2771, 0.6471, 0.2249], ["O", 0.5007, 0.9856, 0.8482], ["N", 0.6326, 0.3927, 0.601], ["O", 0.897, 0.4377, 0.2431], ["O", 0.9598, 0.0886, 0.3227], ["O", 0.6863, 0.4774, 0.0662], ["Al", 0.3447, 0.7681, 0.3199], ["Al", 0.7141, 0.8363, 0.6093], ["Al", 0.7616, 0.3711, 0.5039], ["Al", 0.009, 0.3832, 0.144], ["N", 0.1401, 0.61, 0.8427], ["O", 0.2826, 0.3472, 0.0634], ["Al", 0.2759, 0.2082, 0.6912], ["Hf", 0.3177, 0.9947, 0.1315], ["O", 0.7334, 0.3112, 0.3615], ["Al", 0.4311, 0.6164, 0.4849], ["O", 0.5197, 0.7208, 0.8665], ["Al", 0.9162, 0.2649, 0.7001], ["O", 0.0204, 0.3833, 0.7423], ["O", 0.8736, 0.2669, 0.5503], ["O", 0.9403, 0.0079, 0.5246], ["Al", 0.6133, 0.6851, 0.2532], ["Hf", 0.8292, 0.9623, 0.3798], ["O", 0.201, 0.8451, 0.2934], ["Al", 0.0946, 0.0595, 0.7884], ["O", 0.6786, 0.9482, 0.4898], ["N", 0.9816, 0.3971, 0.9842], ["Hf", 0.0352, 0.1678, 0.478], ["O", 0.5649, 0.2314, 0.9349], ["O", 0.564, 0.7219, 0.0968], ["O", 0.0353, 0.1552, 0.6712], ["O", 0.8187, 0.9089, 0.7109], ["Al", 0.7288, 0.397, 0.2151], ["O", 0.0589, 0.3586, 0.4215], ["O", 0.7118, 0.0416, 0.9077], ["O", 0.4836, 0.6166, 0.6352], ["Al", 0.6202, 0.5338, 0.6801], ["Al", 0.5877, 0.9392, 0.2467], ["Al", 0.5971, 0.1178, 0.8277], ["O", 0.1097, 0.7524, 0.0364], ["O", 0.2611, 0.3799, 0.2795], ["O", 0.5588, 0.3101, 0.2313], ["Hf", 0.8728, 0.9548, 0.8813], ["O", 0.4257, 0.2564, 0.7265], ["N", 0.2531, 0.0452, 0.7381], ["N", 0.1443, 0.0177, 0.1416], ["O", 0.1239, 0.8372, 0.5684], ["Al", 0.8595, 0.6435, 0.5677]]}, "structure_after_r2scan": {"lattice_angstrom": [[10.949, -0.188, -0.007], [-0.188, 10.883, -0.052], [-0.007, -0.052, 11.186]], "sites_fractional": [["O", 0.4387, 0.5031, 0.1501], ["O", 0.9261, 0.6568, 0.1272], ["O", 0.3135, 0.8025, 0.727], ["O", 0.063, 0.6165, 0.3817], ["Al", 0.1396, 0.6767, 0.5204], ["O", 0.5723, 0.986, 0.097], ["O", 0.0607, 0.2461, 0.162], ["Al", 0.611, 0.2037, 0.3454], ["Hf", 0.7333, 0.107, 0.1042], ["Al", 0.2643, 0.9167, 0.6217], ["N", 0.019, 0.1328, 0.9114], ["Al", 0.2744, 0.481, 0.1569], ["Al", 0.0982, 0.9794, 0.2873], ["O", 0.7903, 0.2489, 0.8045], ["Al", 0.5436, 0.0134, 0.5603], ["O", 0.1944, 0.5259, 0.5848], ["Al", 0.964, 0.4811, 0.3791], ["Hf", 0.771, 0.3894, 0.931], ["Al", 0.0658, 0.3003, 0.8827], ["Al", 0.7532, 0.6652, 0.8344], ["O", 0.6442, 0.5257, 0.8436], ["N", 0.0421, 0.8951, 0.7932], ["O", 0.2174, 0.2888, 0.8246], ["O", 0.8469, 0.5088, 0.4821], ["Al", 0.9711, 0.8828, 0.6266], ["Al", 0.0867, 0.5234, 0.7081], ["O", 0.6065, 0.1232, 0.672], ["N", 0.6933, 0.0704, 0.2831], ["O", 0.5556, 0.8629, 0.6493], ["N", 0.8838, 0.0002, 0.083], ["O", 0.7827, 0.2812, 0.0991], ["Al", 0.3378, 0.1143, 0.4294], ["O", 0.0053, 0.6348, 0.6247], ["Hf", 0.101, 0.7027, 0.2133], ["Hf", 0.8463, 0.8145, 0.1324], ["O", 0.416, 0.4702, 0.4217], ["Hf", 0.5354, 0.5674, 0.9996], ["Al", 0.025, 0.1069, 0.0751], ["N", 0.2459, 0.2365, 0.5298], ["O", 0.4948, 0.701, 0.3618], ["O", 0.8632, 0.5622, 0.8739], ["N", 0.5057, 0.1659, 0.4682], ["O", 0.1109, 0.5129, 0.1327], ["O", 0.345, 0.1403, 0.2615], ["Al", 0.2272, 0.2304, 0.1838], ["Hf", 0.5939, 0.8731, 0.9556], ["O", 0.6425, 0.5305, 0.2867], ["O", 0.4036, 0.4814, 0.9144], ["N", 0.7176, 0.8199, 0.2635], ["N", 0.7734, 0.7994, 0.9443], ["Hf", 0.3889, 0.3027, 0.917], ["Hf", 0.2349, 0.3984, 0.4557], ["Al", 0.4977, 0.4431, 0.2834], ["Hf", 0.1795, 0.7877, 0.8694], ["O", 0.2952, 0.7072, 0.4638], ["Hf", 0.0131, 0.5804, 0.9744], ["O", 0.8593, 0.7942, 0.5185], ["O", 0.9785, 0.8539, 0.269], ["O", 0.1745, 0.0536, 0.4111], ["O", 0.3191, 0.8885, 0.9674], ["Al", 0.3609, 0.0147, 0.871], ["Al", 0.4639, 0.7528, 0.7214], ["O", 0.3777, 0.9764, 0.5245], ["Al", 0.5376, 0.2572, 0.6103], ["O", 0.3615, 0.1222, 0.9914], ["O", 0.4354, 0.9006, 0.2637], ["N", 0.7266, 0.67, 0.6715], ["O", 0.2764, 0.6423, 0.2235], ["O", 0.5156, 0.9979, 0.849], ["N", 0.6361, 0.3935, 0.6037], ["O", 0.8927, 0.4436, 0.2427], ["O", 0.9635, 0.0849, 0.3259], ["O", 0.6836, 0.4795, 0.0659], ["Al", 0.3455, 0.7674, 0.3159], ["Al", 0.7143, 0.8389, 0.6137], ["Al", 0.7628, 0.3664, 0.5072], ["Al", 0.9941, 0.3834, 0.1382], ["N", 0.1351, 0.609, 0.8409], ["O", 0.2758, 0.334, 0.0641], ["Al", 0.2721, 0.2139, 0.6902], ["Hf", 0.3301, 0.996, 0.1339], ["O", 0.7349, 0.3136, 0.3636], ["Al", 0.4286, 0.6197, 0.4834], ["O", 0.5207, 0.7245, 0.8665], ["Al", 0.9111, 0.2524, 0.6994], ["O", 0.0109, 0.3797, 0.7426], ["O", 0.8701, 0.2574, 0.5518], ["O", 0.9439, 0.0049, 0.5266], ["Al", 0.6116, 0.6839, 0.2533], ["Hf", 0.8306, 0.9577, 0.3836], ["O", 0.2106, 0.8522, 0.2692], ["Al", 0.1006, 0.0594, 0.7893], ["O", 0.6819, 0.9501, 0.4954], ["N", 0.9664, 0.3918, 0.9793], ["Hf", 0.0392, 0.1652, 0.4799], ["O", 0.5814, 0.2658, 0.9177], ["O", 0.5634, 0.725, 0.1], ["O", 0.0398, 0.1527, 0.6736], ["O", 0.8194, 0.9169, 0.7151], ["Al", 0.725, 0.3987, 0.2173], ["O", 0.0534, 0.3567, 0.4225], ["O", 0.7193, 0.0457, 0.9195], ["O", 0.4781, 0.6154, 0.6337], ["Al", 0.6133, 0.5337, 0.6807], ["Al", 0.5931, 0.9354, 0.2493], ["Al", 0.6347, 0.1433, 0.8247], ["O", 0.1088, 0.7548, 0.033], ["O", 0.2534, 0.3711, 0.278], ["O", 0.5613, 0.3069, 0.2323], ["Hf", 0.8795, 0.9577, 0.8832], ["O", 0.4212, 0.2695, 0.7243], ["N", 0.26, 0.0471, 0.7409], ["N", 0.1588, 0.0464, 0.1436], ["O", 0.1251, 0.8379, 0.5679], ["Al", 0.8555, 0.6413, 0.5718]]}, "run_times": ["r²SCAN and HSE06 on the channel in our DFT code, 2 runs (3 to 12 atoms): 8 to 30 s each on 16 vCPUs (AMD EPYC, Intel Xeon).", "melt and quench of the film with PET-MAD, 16 runs (144 atoms): 1,880 to 2,794 s each on 4 vCPUs (AMD EPYC).", "relaxation of the sheet on the film with PET-MAD and D3, 16 runs (180 atoms): 492 to 664 s each on 4 vCPUs (AMD EPYC).", "r²SCAN+rVV10 relaxation of the stack in our DFT code, 16 runs (180 atoms): 69 to 248 s each on 16 vCPUs (AMD EPYC, Intel Xeon).", "melt, quench and vibrations of the glass with PET-MAD, on its energy's gradient, 6 runs (115 atoms): 2,411 to 4,238 s each on 4 vCPUs (AMD EPYC, Intel Xeon).", "r²SCAN relaxation of the glass in our DFT code, 6 runs (115 atoms): 141 to 398 s each on 16 vCPUs (AMD EPYC, Intel Xeon).", "levels of the glass in our DFT code, once with HSE06 and twice with dielectric-dependent PBE0, 6 runs (115 atoms): 273 to 461 s each on 16 vCPUs (AMD EPYC)."]}